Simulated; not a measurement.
{"formula": "V3S", "space_group": "P4_2/nbc", "property": "a calculation that gave no result", "of": {"calculation": "the Boltzmann equation for a metal", "settings": {"spin-orbit": false, "functional": "r2SCAN"}}, "method": {"name": "An attempt at harmonic phonons and their coupling to the electrons by linear response in r²SCAN, without spin–orbit coupling, and then at the Boltzmann equation", "program": "dft"}, "structure": {"origin_choice": 2, "cell": {"a": 9.277, "c": 4.624}, "sites": [["V", "8h", 0.6026, 0.25, 0], ["V", "8j", 0.0471, 0.0471, 0.25], ["V", "8j", 0.6603, 0.6603, 0.25], ["S", "8i", 0.541, 0.25, 0.5]], "relaxed_in": "r²SCAN", "starting_structure": "a calculated one from the Materials Project"}, "ground_state": {"method": "r²SCAN", "program": "dft", "energy_above_hull_meV_per_atom": 32, "magnetic_order": "none"}, "notes_on_the_results": {"notes": ["No value is given. The calculation needed more memory than a run is given here."]}, "run_times": {"this_calculation": ["r²SCAN single point, 2 runs (32 atoms): 23 s (24 k-points) and 96 s (216 k-points) on 4 vCPUs (Intel Xeon).", "r²SCAN relaxation (32 atoms, 90 k-points, 4 steps): 3 s on one H100 GPU.", "r²SCAN DFPT electron–phonon coupling with its ground state, Boltzmann resistivity and Eliashberg equations, out of memory (32 atoms, 108 k-points, 4-point q-mesh): 3.2 h on 60 vCPUs (AMD EPYC).", "r²SCAN DFPT electron–phonon coupling with its ground state, Boltzmann resistivity and Eliashberg equations, out of memory (32 atoms, 108 k-points, 4-point q-mesh): 3.8 h on 60 vCPUs (Intel Xeon).", "Together these used 425 vCPU-hours and 3 s of an H100."]}}